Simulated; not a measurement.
{"series": "Scattering at one chosen face of each conductor, with about 16 O atoms on each nm², laid at random and annealed", "what_changes": "the conductor, and with it the face", "about": "These values are gathered from the members' own records, and the series may have further members that aren't given here. A pair of members is compared in the methods that have both. The methods disagree on it if two put it in opposite orders, each by more than any stated margin, and it's otherwise too close to tell if one is within that margin. Signs are counted likewise. A percentage is null where the mean size is within the margin. Agreement between methods doesn't show that they're right.", "quantities": [{"quantity": "drift_lost", "methods_and_checks": ["Plane-wave PAW DFT in the DFT code gave the probabilities with which the face reflects each Bloch state at the Fermi level of a half-infinite crystal into each other one. Boltzmann's equation then gave what that costs a current along the face, with the crystal's own band velocities and one mean free path for all states. Nothing is fitted. Structures were relaxed in r²SCAN (with rVV10 under a sheet), in cells about 1 nm wide, but for steps and ordered layers. A learned potential first relaxed any defects and roughness, and annealed or melted any cover that was laid at random, which may have ordered. All methods share those structures. Faces and their endings were chosen by their geometry, and not by their energies. drift_lost is 0 for a face that keeps every electron's velocity along it, and 1 for a diffuse one, and it passes 1 where electrons are turned back. One minus it is the specularity that gives a thick film the same resistivity under Fuchs' boundary condition on this crystal's own Fermi surface. That isn't the one that the free-electron formula would fit, nor the share that keeps its wavevector. The added resistivity times the thickness is for one such face on a film that is much thicker than the mean free path, and doesn't depend on that path. Both are means over the current's directions in the face, unless one is named. A point defect's cross-section is the rise in drift_lost over the flat bare face's, times the area for each defect. The atoms are frozen. Left out are roughness on scales beyond the cell, any conduction by surface states or by a covering layer itself, collisions while an electron lingers at the face, and a thin film's own quantised bands. This method missed its lab check. The main method differed from 14 measured rises in resistivity of thin single-crystal films, of 6 elemental metals, by a factor of 1.8 on average (all too low), with a guessed roughness or cover and the other face diffuse. In the one magnet it was over fourfold too low. It differed from 12 measured effects of covering or roughening a face by a factor of 2.0 on average, and on differences between one metal's covers did hardly better than predicting none. Nearly all of those measurements are from one laboratory. No compound has a firm check. Earlier calculations of scattering at faces missed too. For adsorbates in eight small cells, a cutoff of 570 eV, a thicker slab and a denser self-consistent mesh each moved drift_lost by at most 1.5%, four times the summed k-points by at most 3% (but one bare face's by 7%), and a deeper and finer relaxation by at most 6%. Cells 1.5 times as wide moved it by at most 3% for four rough faces and by +13% for an oxidised one, and raised four lone adsorbates' cross-sections by 0 to 23%. A smearing of 0.2 eV can itself change a face's reflections. Quantum wave packets, in tight-binding models fitted to DFT, were run on wide unrelaxed films 4 to 10 nm thick, with a lifetime of 15 fs. Their rise over the bulk's resistivity was the following multiple of this model's for the same finite film: 1.07 to 1.4 for rough Cu(111) and Cu(100), 1.4 to 1.6 for rough Rh(111), 1.6 to 2.4 for rough Mo(100), 0.8 to 0.9 for flat Cu(111), 1.2 to 1.3 for flat Rh(111), and 1.6 to 1.9 for flat Mo(100). On flat Cu(100) they gave a rise of 2 to 4%, where this model gives under 0.5%."], "members": [{"member": "Cu(111)", "note": "Of the 14 atoms that were laid on each sample, only 12 and 10 stayed. Its two samples' drift_lost differs by 0.14.", "r²SCAN": 0.741, "PBEsol": 0.754, "LAK": 0.738}, {"member": "Al(111)", "r²SCAN": 0.825, "PBEsol": 0.831, "LAK": 0.826}, {"member": "Al3Hf(112)", "r²SCAN": 0.869, "PBEsol": 0.87, "LAK": 0.875, "PBEsol+SOC": 0.87}, {"member": "Al3Li(111)", "note": "Its two samples' drift_lost differs by 0.10.", "r²SCAN": 0.897, "PBEsol": 0.911, "LAK": 0.897}, {"member": "Al3Lu(111)"}, {"member": "Al3Ti(112)", "r²SCAN": 0.839, "PBEsol": 0.846, "LAK": 0.839}, {"member": "Al3Y(0001)", "r²SCAN": 0.654, "PBEsol": 0.664, "LAK": 0.648}, {"member": "AuAl(010)", "note": "Its own record has a doubt.", "r²SCAN": 0.679, "PBEsol": 0.688, "LAK": 0.692, "PBEsol+SOC": 0.68}, {"member": "AuAl2(110)", "note": "In this cell the flat bare face is reconstructed, with its outermost atoms 0.11 Å rms off the crystal's period. It may differ in another cell or when warm.", "r²SCAN": 0.906, "PBEsol": 0.903, "LAK": 0.903, "PBEsol+SOC": 0.882}, {"member": "B2-RuSi(110)", "note": "Its two samples' drift_lost differs by 0.12. Its own record has a doubt.", "r²SCAN": 0.641, "PBEsol": 0.651, "LAK": 0.647}, {"member": "Co(0001)"}, {"member": "CoAl(110)"}, {"member": "CoSi2(111), ending in Si that lies 0.77 Å above the next layer, of Co"}, {"member": "Cr3Si(100), ending in Cr and Si"}, {"member": "Cu2Al3(11-20)", "note": "Its own record has a doubt.", "r²SCAN": 0.801, "PBEsol": 0.768, "LAK": 0.799}, {"member": "Cu3Al(100)", "r²SCAN": 0.772, "PBEsol": 0.757, "LAK": 0.771}, {"member": "CuAl(001), ending in Al that lies 0.22 Å above the next layer, of Al (cut 1)", "note": "In this cell the flat bare face is reconstructed, with its outermost atoms 0.42 Å rms off the crystal's period. It may differ in another cell or when warm.", "r²SCAN": 0.577, "PBEsol": 0.578, "LAK": 0.571}, {"member": "CuAl2(110), ending in Al that lies 1.35 Å above the next layer, of Al (cut 1)", "note": "Its two samples' drift_lost differs by 0.16.", "r²SCAN": 0.708, "PBEsol": 0.702, "LAK": 0.713}, {"member": "Ir(111)", "note": "Of the 16 atoms that were laid on each sample, only 14 and 12 stayed.", "r²SCAN": 0.904, "PBEsol": 0.907, "LAK": 0.91, "PBEsol+SOC": 0.896}, {"member": "IrAl(110)", "note": "Its two samples' drift_lost differs by 0.10. Its own record has a doubt."}, {"member": "L12-Al3Zr(111)", "note": "Its own record has a doubt."}, {"member": "Mo3Si(100), ending in Mo and Si", "note": "Its two samples' drift_lost differs by 0.09.", "r²SCAN": 0.765, "PBEsol": 0.778, "LAK": 0.759}, {"member": "Ni2Al3(11-20)"}, {"member": "NiAl(110)"}, {"member": "NiSi(010)"}, {"member": "NiSi2(111), ending in Si that lies 0.78 Å above the next layer, of Ni", "r²SCAN": 0.734, "PBEsol": 0.746, "LAK": 0.747}, {"member": "OsAl(110)", "note": "In this cell the flat bare face is reconstructed, with its outermost atoms 0.16 Å rms off the crystal's period. It may differ in another cell or when warm.", "r²SCAN": 0.718, "PBEsol": 0.735, "LAK": 0.71, "PBEsol+SOC": 0.685}, {"member": "Pd2Si(0001), ending in Pd and Si that lies 1.75 Å above the next layer, of Pd and Si (cut 1)", "note": "Of the 23 atoms that were laid on each sample, only 19 and 17 stayed. Its two samples' drift_lost differs by 0.21.", "r²SCAN": 0.529, "PBEsol": 0.54, "LAK": 0.515}, {"member": "PdSi(010)", "r²SCAN": 0.828, "PBEsol": 0.837, "LAK": 0.835}, {"member": "Pt2Al3(01-12)", "r²SCAN": 0.882, "PBEsol": 0.883, "LAK": 0.89, "PBEsol+SOC": 0.871}, {"member": "Pt2Si(112)", "note": "Its two samples' drift_lost differs by 0.05.", "r²SCAN": 0.873, "PBEsol": 0.869, "LAK": 0.876, "PBEsol+SOC": 0.868}, {"member": "PtAl2(110)", "r²SCAN": 0.86, "PBEsol": 0.858, "LAK": 0.856, "PBEsol+SOC": 0.84}, {"member": "PtSi(010)", "note": "Its own record has a doubt.", "r²SCAN": 0.769, "PBEsol": 0.754, "LAK": 0.769, "PBEsol+SOC": 0.755}, {"member": "Rh(111)", "note": "Of the 16 atoms that were laid on each sample, only 12 and 16 stayed.", "r²SCAN": 0.88, "PBEsol": 0.892, "LAK": 0.887}, {"member": "Rh2Si(010)", "note": "Of the 13 atoms that were laid on each sample, only 9 and 11 stayed. Its own record has a further doubt."}, {"member": "RhAl(110)", "note": "Its two samples' drift_lost differs by 0.23. Its own record has a doubt."}, {"member": "RhSi(010)", "note": "Its two samples' drift_lost differs by 0.06.", "r²SCAN": 0.917, "PBEsol": 0.911, "LAK": 0.896}, {"member": "Ru(0001)", "LAK": 0.512}, {"member": "Ru2Al3(110)", "note": "Its two samples' drift_lost differs by 0.08. Its own record has a doubt.", "r²SCAN": 0.843, "PBEsol": 0.841, "LAK": 0.852}, {"member": "RuAl(110)", "note": "Its two samples' drift_lost differs by 0.06.", "r²SCAN": 0.668, "PBEsol": 0.674, "LAK": 0.676}, {"member": "ScAl(110)", "note": "In this cell the flat bare face is reconstructed, with its outermost atoms 0.30 Å rms off the crystal's period. It may differ in another cell or when warm. Its two samples' drift_lost differs by 0.12.", "r²SCAN": 0.456, "PBEsol": 0.473, "LAK": 0.44}, {"member": "TiAl(111)"}, {"member": "TiSi2(001)", "note": "In this cell the flat bare face is reconstructed, with its outermost atoms 0.16 Å rms off the crystal's period. It may differ in another cell or when warm. Its two samples' drift_lost differs by 0.08.", "r²SCAN": 0.709, "PBEsol": 0.713, "LAK": 0.714}, {"member": "V3Si(100), ending in Si and V"}, {"member": "VSi2(0001)"}, {"member": "W(110)", "note": "Its two samples' drift_lost differs by 0.11.", "PBEsol": 0.525, "LAK": 0.528, "PBEsol+SOC": 0.53}, {"member": "Zr3Al(111)"}]}, {"quantity": "one face's added resistivity times the film's thickness, in µΩ cm nm", "methods_and_checks": ["Plane-wave PAW DFT in the DFT code gave the probabilities with which the face reflects each Bloch state at the Fermi level of a half-infinite crystal into each other one. Boltzmann's equation then gave what that costs a current along the face, with the crystal's own band velocities and one mean free path for all states. Nothing is fitted. Structures were relaxed in r²SCAN (with rVV10 under a sheet), in cells about 1 nm wide, but for steps and ordered layers. A learned potential first relaxed any defects and roughness, and annealed or melted any cover that was laid at random, which may have ordered. All methods share those structures. Faces and their endings were chosen by their geometry, and not by their energies. drift_lost is 0 for a face that keeps every electron's velocity along it, and 1 for a diffuse one, and it passes 1 where electrons are turned back. One minus it is the specularity that gives a thick film the same resistivity under Fuchs' boundary condition on this crystal's own Fermi surface. That isn't the one that the free-electron formula would fit, nor the share that keeps its wavevector. The added resistivity times the thickness is for one such face on a film that is much thicker than the mean free path, and doesn't depend on that path. Both are means over the current's directions in the face, unless one is named. A point defect's cross-section is the rise in drift_lost over the flat bare face's, times the area for each defect. The atoms are frozen. Left out are roughness on scales beyond the cell, any conduction by surface states or by a covering layer itself, collisions while an electron lingers at the face, and a thin film's own quantised bands. This method missed its lab check. The main method differed from 14 measured rises in resistivity of thin single-crystal films, of 6 elemental metals, by a factor of 1.8 on average (all too low), with a guessed roughness or cover and the other face diffuse. In the one magnet it was over fourfold too low. It differed from 12 measured effects of covering or roughening a face by a factor of 2.0 on average, and on differences between one metal's covers did hardly better than predicting none. Nearly all of those measurements are from one laboratory. No compound has a firm check. Earlier calculations of scattering at faces missed too. For adsorbates in eight small cells, a cutoff of 570 eV, a thicker slab and a denser self-consistent mesh each moved drift_lost by at most 1.5%, four times the summed k-points by at most 3% (but one bare face's by 7%), and a deeper and finer relaxation by at most 6%. Cells 1.5 times as wide moved it by at most 3% for four rough faces and by +13% for an oxidised one, and raised four lone adsorbates' cross-sections by 0 to 23%. A smearing of 0.2 eV can itself change a face's reflections. Quantum wave packets, in tight-binding models fitted to DFT, were run on wide unrelaxed films 4 to 10 nm thick, with a lifetime of 15 fs. Their rise over the bulk's resistivity was the following multiple of this model's for the same finite film: 1.07 to 1.4 for rough Cu(111) and Cu(100), 1.4 to 1.6 for rough Rh(111), 1.6 to 2.4 for rough Mo(100), 0.8 to 0.9 for flat Cu(111), 1.2 to 1.3 for flat Rh(111), and 1.6 to 1.9 for flat Mo(100). On flat Cu(100) they gave a rise of 2 to 4%, where this model gives under 0.5%."], "members": [{"member": "Cu(111)", "note": "Of the 14 atoms that were laid on each sample, only 12 and 10 stayed. Its two samples' drift_lost differs by 0.14.", "r²SCAN": 8.64, "PBEsol": 8.71, "LAK": 8.67}, {"member": "Al(111)", "r²SCAN": 7.81, "PBEsol": 7.42, "LAK": 7.99}, {"member": "Al3Hf(112)", "r²SCAN": 23.04, "PBEsol": 22.99, "LAK": 23.14, "PBEsol+SOC": 23.26}, {"member": "Al3Li(111)", "note": "Its two samples' drift_lost differs by 0.10.", "r²SCAN": 12.98, "PBEsol": 12.89, "LAK": 13.23}, {"member": "Al3Lu(111)"}, {"member": "Al3Ti(112)", "r²SCAN": 21.18, "PBEsol": 21.34, "LAK": 21.2}, {"member": "Al3Y(0001)", "r²SCAN": 39.25, "PBEsol": 40.45, "LAK": 37.13}, {"member": "AuAl(010)", "note": "Its own record has a doubt.", "r²SCAN": 13.9, "PBEsol": 13.81, "LAK": 14.13, "PBEsol+SOC": 14.24}, {"member": "AuAl2(110)", "note": "In this cell the flat bare face is reconstructed, with its outermost atoms 0.11 Å rms off the crystal's period. It may differ in another cell or when warm.", "r²SCAN": 16.08, "PBEsol": 15.87, "LAK": 16.04, "PBEsol+SOC": 17.6}, {"member": "B2-RuSi(110)", "note": "Its two samples' drift_lost differs by 0.12. Its own record has a doubt.", "r²SCAN": 21.03, "PBEsol": 20.2, "LAK": 20.9}, {"member": "Co(0001)"}, {"member": "CoAl(110)"}, {"member": "CoSi2(111), ending in Si that lies 0.77 Å above the next layer, of Co"}, {"member": "Cr3Si(100), ending in Cr and Si"}, {"member": "Cu2Al3(11-20)", "note": "Its own record has a doubt.", "r²SCAN": 22.76, "PBEsol": 20.68, "LAK": 22.73}, {"member": "Cu3Al(100)", "r²SCAN": 12.91, "PBEsol": 12.21, "LAK": 13.61}, {"member": "CuAl(001), ending in Al that lies 0.22 Å above the next layer, of Al (cut 1)", "note": "In this cell the flat bare face is reconstructed, with its outermost atoms 0.42 Å rms off the crystal's period. It may differ in another cell or when warm.", "r²SCAN": 13.54, "PBEsol": 13.4, "LAK": 13.41}, {"member": "CuAl2(110), ending in Al that lies 1.35 Å above the next layer, of Al (cut 1)", "note": "Its two samples' drift_lost differs by 0.16.", "r²SCAN": 9.27, "PBEsol": 8.77, "LAK": 9.57}, {"member": "Ir(111)", "note": "Of the 16 atoms that were laid on each sample, only 14 and 12 stayed.", "r²SCAN": 5.3, "PBEsol": 5.33, "LAK": 5.38, "PBEsol+SOC": 5.58}, {"member": "IrAl(110)", "note": "Its two samples' drift_lost differs by 0.10. Its own record has a doubt."}, {"member": "L12-Al3Zr(111)", "note": "Its own record has a doubt."}, {"member": "Mo3Si(100), ending in Mo and Si", "note": "Its two samples' drift_lost differs by 0.09.", "r²SCAN": 15.27, "PBEsol": 15.44, "LAK": 15.29}, {"member": "Ni2Al3(11-20)"}, {"member": "NiAl(110)"}, {"member": "NiSi(010)"}, {"member": "NiSi2(111), ending in Si that lies 0.78 Å above the next layer, of Ni", "r²SCAN": 22.25, "PBEsol": 21.12, "LAK": 23.4}, {"member": "OsAl(110)", "note": "In this cell the flat bare face is reconstructed, with its outermost atoms 0.16 Å rms off the crystal's period. It may differ in another cell or when warm.", "r²SCAN": 7.86, "PBEsol": 7.97, "LAK": 7.86, "PBEsol+SOC": 7.97}, {"member": "Pd2Si(0001), ending in Pd and Si that lies 1.75 Å above the next layer, of Pd and Si (cut 1)", "note": "Of the 23 atoms that were laid on each sample, only 19 and 17 stayed. Its two samples' drift_lost differs by 0.21.", "r²SCAN": 26.4, "PBEsol": 27.95, "LAK": 24.75}, {"member": "PdSi(010)", "r²SCAN": 19.03, "PBEsol": 19.59, "LAK": 18.91}, {"member": "Pt2Al3(01-12)", "r²SCAN": 25.47, "PBEsol": 25.23, "LAK": 25.95, "PBEsol+SOC": 25.99}, {"member": "Pt2Si(112)", "note": "Its two samples' drift_lost differs by 0.05.", "r²SCAN": 26.19, "PBEsol": 26.24, "LAK": 26.25, "PBEsol+SOC": 27.02}, {"member": "PtAl2(110)", "r²SCAN": 12.51, "PBEsol": 12.44, "LAK": 12.46, "PBEsol+SOC": 12.98}, {"member": "PtSi(010)", "note": "Its own record has a doubt.", "r²SCAN": 22.4, "PBEsol": 22.58, "LAK": 22.02, "PBEsol+SOC": 20.96}, {"member": "Rh(111)", "note": "Of the 16 atoms that were laid on each sample, only 12 and 16 stayed.", "r²SCAN": 4.56, "PBEsol": 4.66, "LAK": 4.59}, {"member": "Rh2Si(010)", "note": "Of the 13 atoms that were laid on each sample, only 9 and 11 stayed. Its own record has a further doubt."}, {"member": "RhAl(110)", "note": "Its two samples' drift_lost differs by 0.23. Its own record has a doubt."}, {"member": "RhSi(010)", "note": "Its two samples' drift_lost differs by 0.06.", "r²SCAN": 182.58, "PBEsol": 174.52, "LAK": 181.72}, {"member": "Ru(0001)", "r²SCAN": 3.71, "PBEsol": 3.76, "LAK": 3.67}, {"member": "Ru2Al3(110)", "note": "Its two samples' drift_lost differs by 0.08. Its own record has a doubt.", "r²SCAN": 42.96, "PBEsol": 41.67, "LAK": 43.72}, {"member": "RuAl(110)", "note": "Its two samples' drift_lost differs by 0.06.", "r²SCAN": 7.29, "PBEsol": 7.32, "LAK": 7.4}, {"member": "ScAl(110)", "note": "In this cell the flat bare face is reconstructed, with its outermost atoms 0.30 Å rms off the crystal's period. It may differ in another cell or when warm. Its two samples' drift_lost differs by 0.12.", "r²SCAN": 17.21, "PBEsol": 17.94, "LAK": 16.91}, {"member": "TiAl(111)"}, {"member": "TiSi2(001)", "note": "In this cell the flat bare face is reconstructed, with its outermost atoms 0.16 Å rms off the crystal's period. It may differ in another cell or when warm. Its two samples' drift_lost differs by 0.08.", "r²SCAN": 11.65, "PBEsol": 11.75, "LAK": 11.68}, {"member": "V3Si(100), ending in Si and V"}, {"member": "VSi2(0001)"}, {"member": "W(110)", "note": "Its two samples' drift_lost differs by 0.11.", "r²SCAN": 7.36, "PBEsol": 7.05, "LAK": 8.61, "PBEsol+SOC": 8.35}, {"member": "Zr3Al(111)"}]}]}